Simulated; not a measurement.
{"formula": "LiIn2GaI4", "space_group": "P2/m", "property": "band gap", "method": {"name": "HSE06, without phonons or spin–orbit coupling, but for the values that name the coupling", "program": "dft", "known_error": "In our tests on 31 oxides and halides of Zn, Cd, Ga, In, Ge, Sn or Sb, HSE06's gap was nearly always narrower than the measured one, by 0.55 eV on average."}, "notes": ["The change that spin–orbit coupling makes to the gap is from HSE06 made self-consistent with it.", "Coordinates of k are in the reciprocal axes of the conventional cell."], "structure": {"cell": {"a": 7.95, "b": 4.548, "c": 8.277, "beta": 108.28}, "sites": [["Li", "1a", 0, 0, 0], ["In", "1f", 0, 0.5, 0.5], ["In", "1g", 0.5, 0, 0.5], ["Ga", "1e", 0.5, 0.5, 0], ["I", "2m", 0.2463, 0, 0.7765], ["I", "2n", 0.2272, 0.5, 0.2162]], "relaxed_in": "r²SCAN+rVV10", "starting_structure": "a calculated one from the Alexandria database"}, "values": {"band_gap_eV": 1.37, "gap_type": "indirect", "valence_top_at": "Γ", "conduction_bottom_at": "zone-boundary point k = (0.5, 0.5, −0.5)", "least_direct_gap_eV": 1.46, "least_direct_gap_at": "Γ", "band_gap_with_spin_orbit_eV": 1.31, "least_direct_gap_with_spin_orbit_eV": 1.4}, "ground_state": {"method": "r²SCAN+rVV10", "program": "dft", "energy_above_hull_meV_per_atom": 87, "band_gap_eV": 1.07, "band_gap_with_spin_orbit_eV": 1.02, "magnetic_order": "none"}, "run_times": {"this_property": ["HSE06 single point with band energies, 2 runs (8 atoms, bands at 1 k-point): 16 s (18 k-points) and 28 s (54 k-points) on 16 vCPUs (Intel Xeon).", "HSE06+SOC single point with band energies (8 atoms, 18 k-points, bands at 1 k-point): 75 s on 16 vCPUs (Intel Xeon).", "Together these used 32 vCPU-minutes."]}}